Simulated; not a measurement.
{"material": "amorphous SiO₂/largely crystalline HfO₂ with an oxide layer of 75% Sn and 25% Al", "family": "dipole layers between amorphous silica and largely crystalline hafnia", "design": {"dopant": "Sn", "codopant": "Al", "share": 25}, "added_cations_1e14_per_cm2": {"Al": 1.81, "Sn": 5.44}, "method": "Learned potentials made this structure. NEP89 quenched the two films, and PET-MAD relaxed them, and then, with every mass set to 25 u, melted the middle of the stack at 5000 K, held it at 3200 K for 4.5 ps, cooled it to 1400 K in 9 ps and then to 100 K, and relaxed it. r²SCAN at 500 eV (PAW, Γ point, dipole correction) then relaxed it for up to 12 steps, towards 0.12 eV/Å. Atoms tagged 0 stayed where the potentials put them, and those tagged 2 moved as one body. The undoped stacks' and crystalline oxides' values were calculated beforehand in the DFT code, with the same PAW files. A threshold shift is the vacuum step of a blank, which is the same stack with a layer of HfO₂, less this stack's.", "check_against_measurements": "This method missed its check: for six elements, differences between mean shifts were 0.32 V off, where 0.25 was allowed and predicting no change gives 0.44. That supports a large change's direction, and not its size. The other quantities are unchecked. Measured with Al alone, in other stacks: +40 mV for each 10¹⁴/cm² (Suarez-Segovia et al., IEEE Electron Device Letters), and +0.12 V for 0.56 nm of its oxide (Zheng et al., IEEE Transactions on Electron Devices, 2022). No measured shift was compared for Sn.", "limits": "There is no silicon channel, gate metal or fixed charge, and the layer was put at the interface by hand. The potentials have no explicit long-range electrostatics. PET-MAD's energies favour large dipoles more than r²SCAN's do, so it probably exaggerates differences between layers. The slab's free faces can set its gap. The melt's height is fixed by an assumed volume for each oxide, which the added thickness mostly repeats.", "note": "This is one small glass. Its step scatters from glass to glass by 0.6 to 1.2 V, depending on the layer, so only the mean of many is a prediction. A state's shares are as the DFT code divides it among the atoms, and another division would give other shares.", "zero_of_the_shifts": "The blank only adds HfO₂ to HfO₂, which should shift nothing, yet its vacuum step lies 0.26 ± 0.05 V from that of the stack with no layer, for an unknown cause. So the zero of these shifts is unsure by about that much, and those from the blank were mostly more negative than the measured ones.", "threshold_shift_of_all_cells_V": {"mean": 0.015, "standard_error": 0.067, "cells": 117, "mean_from_the_stack_with_no_layer": 0.282}, "r2SCAN": {"vacuum_step_hafnia_less_silica_eV": -1.9, "slab_gap_eV": 2.808, "highest_filled_state_shares": {"O": 0.96, "Si": 0.04, "Hf": 0.0, "Al": 0.0, "Sn": 0.0}, "lowest_empty_state_shares": {"O": 0.6, "Si": 0.02, "Hf": 0.04, "Al": 0.01, "Sn": 0.34}, "threshold_shift_V": 0.273, "largest_force_left_eV_per_angstrom": 0.082, "dopants": {"Al": {"effective_coordination_number": 4.39, "oxygen_bond_angstrom": 1.813, "share_of_its_oxygens_on_Si": 0.11, "share_of_its_oxygens_on_Hf": 0.89}, "Sn": {"effective_coordination_number": 4.79, "oxygen_bond_angstrom": 2.021, "share_of_its_oxygens_on_Si": 0.18, "share_of_its_oxygens_on_Hf": 0.64}}, "Si_O_Si_bridges": 46, "oxygens_on_one_Si": 5, "O_O_bonds": 0}, "structure_from_the_learned_potentials": {"cell_angstrom": [10.5, 10.5, 29.0], "elements": "O O O Si O Si Si Si O O O O O O Si O Si Si O O O O O O Si O Si O O Si Si Si O Si O O O Si Si O O O O O O O O Si O O O Si O Si O O O O O O Si O Si O Si O Si O Si O Si O O O O O O O Hf O O O O O O Hf Hf Hf O Hf O Hf O O Hf O O O O O O O O O O Hf O O Hf O O O O Hf O Hf Hf O O O O Hf O Hf O O Hf O O O Hf Hf O O Hf Hf Hf Hf O Hf Hf O O Hf O O O O O Al Sn Sn O O O Sn O O O Sn O O Al Sn Sn O O", "tags": "10100011111111100111100011000101010111110011101110101110000000100111000011211211212212221111122212121121122211221111222221211221111121222221222111111111111111111111111", "positions_angstrom": [[5.477, 7.7, 11.478], [4.009, 0.845, 5.773], [1.753, 1.488, 11.603], [4.506, 9.771, 5.888], [3.148, 3.468, 6.24], [2.521, 4.906, 6.837], [3.437, 5.083, 9.806], [9.276, 2.934, 9.284], [4.244, 0.967, 12.519], [0.964, 7.872, 10.028], [9.18, 1.862, 12.963], [10.276, 9.339, 12.726], [2.832, 6.343, 10.66], [4.729, 10.483, 16.135], [5.146, 2.344, 12.07], [4.399, 2.02, 8.133], [7.486, 9.611, 6.079], [4.783, 1.125, 9.45], [5.62, 8.852, 13.994], [3.378, 0.699, 10.047], [7.672, 8.98, 12.365], [7.993, 0.663, 5.938], [10.472, 0.589, 6.322], [8.596, 8.468, 5.665], [6.372, 8.079, 12.811], [9.331, 6.93, 12.151], [9.773, 7.464, 6.221], [3.448, 8.718, 5.177], [9.188, 4.302, 8.35], [2.898, 0.261, 11.558], [3.411, 1.947, 6.835], [8.034, 5.946, 12.164], [0.634, 7.739, 5.331], [1.496, 2.967, 10.972], [2.069, 1.305, 7.494], [2.417, 0.801, 16.493], [2.937, 9.139, 11.09], [9.145, 8.53, 11.85], [2.152, 7.73, 11.113], [8.286, 2.784, 10.563], [2.666, 6.396, 6.129], [0.243, 10.16, 8.718], [9.145, 8.799, 10.239], [2.747, 3.671, 10.18], [1.684, 7.61, 12.695], [9.349, 5.873, 6.148], [5.75, 10.275, 9.475], [1.206, 8.974, 13.46], [2.336, 10.166, 13.199], [8.902, 1.745, 8.216], [5.438, 2.186, 10.493], [9.834, 4.478, 6.862], [5.013, 5.265, 10.159], [8.141, 2.864, 12.184], [0.266, 2.898, 9.92], [1.863, 9.152, 7.017], [10.144, 7.732, 7.798], [6.03, 9.548, 5.306], [9.42, 3.087, 6.056], [0.948, 4.583, 7.01], [9.185, 1.55, 6.616], [3.348, 5.159, 8.194], [5.864, 6.63, 10.282], [7.209, 9.273, 7.642], [2.166, 7.961, 5.902], [4.281, 3.64, 12.492], [10.354, 8.636, 9.154], [8.385, 4.434, 12.549], [1.078, 0.036, 7.378], [4.611, 9.432, 7.486], [5.838, 8.989, 8.44], [5.655, 7.423, 8.828], [5.802, 5.751, 18.312], [2.768, 4.575, 15.416], [1.564, 4.223, 23.771], [6.01, 2.135, 17.836], [8.238, 7.616, 19.841], [4.003, 0.714, 23.821], [9.754, 0.788, 18.541], [8.248, 4.2, 19.889], [1.599, 2.476, 21.814], [8.194, 3.114, 15.443], [1.563, 0.723, 23.767], [6.816, 7.718, 23.772], [0.489, 0.626, 20.164], [5.441, 4.217, 22.298], [0.192, 4.22, 22.296], [8.109, 5.966, 23.396], [0.482, 4.189, 20.042], [7.122, 2.455, 19.627], [3.431, 9.324, 18.221], [1.853, 5.987, 19.714], [5.652, 4.056, 20.079], [4.006, 4.216, 23.822], [5.44, 0.715, 22.299], [9.254, 0.719, 23.823], [2.937, 7.707, 20.025], [1.601, 9.468, 21.813], [8.69, 2.465, 18.183], [9.256, 4.218, 23.821], [0.715, 9.413, 17.976], [0.395, 7.858, 20.112], [9.572, 2.471, 22.006], [7.254, 0.547, 15.454], [1.262, 3.981, 12.244], [8.107, 9.466, 23.397], [9.577, 9.471, 22.008], [4.324, 2.466, 22.008], [7.189, 9.508, 19.716], [3.028, 4.283, 20.127], [6.851, 5.969, 21.812], [9.575, 5.968, 22.002], [8.719, 9.536, 18.287], [3.576, 0.736, 14.66], [7.838, 7.893, 16.119], [9.857, 4.228, 18.238], [8.106, 2.468, 23.398], [4.326, 9.465, 22.005], [6.852, 9.462, 21.814], [6.815, 4.22, 23.768], [1.565, 7.717, 23.765], [4.516, 0.595, 18.215], [1.602, 5.965, 21.809], [9.69, 7.713, 18.457], [3.452, 2.974, 18.009], [4.326, 5.966, 22.005], [0.19, 0.722, 22.298], [5.694, 0.719, 20.044], [8.256, 0.773, 20.005], [3.041, 0.789, 19.686], [1.945, 9.465, 19.692], [2.032, 2.548, 19.787], [9.257, 7.716, 23.818], [8.438, 5.888, 17.883], [0.192, 7.717, 22.293], [5.444, 7.715, 22.298], [2.856, 5.965, 23.394], [2.856, 2.468, 23.397], [4.005, 7.715, 23.822], [7.179, 5.847, 19.763], [2.857, 9.464, 23.396], [6.849, 2.466, 21.815], [6.812, 0.717, 23.768], [4.474, 7.615, 18.499], [7.359, 6.11, 10.672], [0.461, 6.102, 18.246], [3.355, 5.908, 18.299], [4.713, 2.306, 14.892], [0.83, 2.278, 18.222], [1.091, 10.113, 16.378], [6.796, 6.217, 16.488], [8.963, 1.422, 14.877], [0.211, 3.942, 16.493], [6.99, 6.603, 13.259], [1.135, 8.978, 15.068], [6.308, 9.246, 15.899], [5.235, 7.574, 16.55], [2.062, 2.165, 14.494], [5.965, 4.635, 15.81], [6.341, 2.686, 15.904], [5.719, 7.754, 20.12], [10.147, 0.649, 16.248], [4.32, 4.45, 18.834], [1.956, 2.99, 16.459], [2.678, 3.88, 13.612], [6.018, 9.566, 18.09], [6.648, 2.429, 12.707]]}, "structure_after_r2SCAN": {"cell_angstrom": [10.5, 10.5, 29.0], "elements": "O O O Si O Si Si Si O O O O O O Si O Si Si O O O O O O Si O Si O O Si Si Si O Si O O O Si Si O O O O O O O O Si O O O Si O Si O O O O O O Si O Si O Si O Si O Si O Si O O O O O O O Hf O O O O O O Hf Hf Hf O Hf O Hf O O Hf O O O O O O O O O O Hf O O Hf O O O O Hf O Hf Hf O O O O Hf O Hf O O Hf O O O Hf Hf O O Hf Hf Hf Hf O Hf Hf O O Hf O O O O O Al Sn Sn O O O Sn O O O Sn O O Al Sn Sn O O", "tags": "10100011111111100111100011000101010111110011101110101110000000100111000011211211212212221111122212121121122211221111222221211221111121222221222111111111111111111111111", "positions_angstrom": [[5.356, 7.59, 11.434], [4.009, 0.845, 5.773], [1.699, 1.398, 11.454], [4.506, 9.771, 5.888], [3.148, 3.468, 6.24], [2.521, 4.906, 6.837], [3.394, 5.003, 9.791], [9.208, 2.94, 9.273], [4.1, 0.851, 12.432], [0.888, 7.834, 10.008], [8.989, 1.785, 12.881], [10.12, 9.275, 12.634], [2.756, 6.245, 10.63], [4.275, 10.29, 15.92], [4.997, 2.248, 12.041], [4.399, 2.02, 8.133], [7.486, 9.611, 6.079], [4.748, 1.071, 9.408], [5.449, 8.726, 13.898], [3.333, 0.566, 9.91], [7.534, 8.9, 12.285], [7.993, 0.663, 5.938], [10.472, 0.589, 6.322], [8.596, 8.468, 5.665], [6.25, 7.987, 12.74], [9.228, 6.874, 12.106], [9.773, 7.464, 6.221], [3.448, 8.718, 5.177], [9.188, 4.302, 8.35], [2.816, 0.153, 11.408], [3.411, 1.947, 6.835], [7.943, 5.881, 12.135], [0.634, 7.739, 5.331], [1.435, 2.909, 10.922], [2.069, 1.305, 7.494], [2.013, 0.663, 16.388], [2.924, 9.022, 11.002], [9.006, 8.462, 11.761], [2.095, 7.642, 11.048], [8.146, 2.798, 10.5], [2.666, 6.396, 6.129], [0.243, 10.16, 8.718], [9.054, 8.764, 10.165], [2.674, 3.595, 10.099], [1.574, 7.517, 12.607], [9.349, 5.873, 6.148], [5.76, 10.26, 9.482], [1.038, 8.866, 13.325], [2.138, 10.06, 13.009], [8.902, 1.745, 8.216], [5.33, 2.134, 10.481], [9.834, 4.478, 6.862], [4.968, 5.191, 10.136], [7.978, 2.822, 12.113], [0.165, 2.873, 9.942], [1.863, 9.152, 7.017], [10.144, 7.732, 7.798], [6.03, 9.548, 5.306], [9.42, 3.087, 6.056], [0.948, 4.583, 7.01], [9.185, 1.55, 6.616], [3.348, 5.159, 8.194], [5.802, 6.564, 10.233], [7.209, 9.273, 7.642], [2.166, 7.961, 5.902], [4.133, 3.556, 12.425], [10.314, 8.641, 9.135], [8.262, 4.368, 12.537], [1.078, 0.036, 7.378], [4.611, 9.432, 7.486], [5.838, 8.989, 8.44], [5.655, 7.423, 8.828], [5.134, 5.463, 17.989], [2.392, 4.391, 15.407], [0.853, 3.98, 23.49], [5.421, 1.96, 17.594], [7.545, 7.342, 19.489], [3.292, 0.47, 23.539], [9.161, 0.553, 18.292], [7.582, 3.952, 19.658], [0.888, 2.233, 21.533], [7.784, 2.996, 15.335], [0.852, 0.48, 23.486], [6.104, 7.474, 23.49], [-0.164, 0.392, 19.912], [4.729, 3.974, 22.016], [-0.519, 3.976, 22.014], [7.398, 5.723, 23.114], [-0.189, 3.956, 19.742], [6.496, 2.213, 19.387], [2.844, 9.105, 17.962], [1.142, 5.789, 19.432], [4.982, 3.854, 19.834], [3.294, 3.972, 23.54], [4.729, 0.472, 22.017], [8.542, 0.475, 23.542], [2.282, 7.468, 19.744], [0.89, 9.224, 21.532], [8.084, 2.223, 17.938], [8.545, 3.974, 23.54], [0.141, 9.222, 17.733], [-0.289, 7.598, 19.811], [8.861, 2.227, 21.724], [6.856, 0.447, 15.342], [1.214, 3.893, 12.209], [7.396, 9.222, 23.115], [8.866, 9.228, 21.726], [3.612, 2.222, 21.726], [6.584, 9.286, 19.48], [2.354, 4.095, 19.888], [6.139, 5.725, 21.531], [8.864, 5.725, 21.721], [8.134, 9.331, 18.075], [3.173, 0.589, 14.496], [7.418, 7.684, 16.172], [9.246, 3.965, 17.913], [7.394, 2.224, 23.117], [3.614, 9.221, 21.724], [6.14, 9.219, 21.533], [6.104, 3.976, 23.487], [0.854, 7.473, 23.484], [3.866, 0.421, 17.958], [0.89, 5.721, 21.528], [8.95, 7.443, 18.076], [2.889, 2.733, 17.842], [3.614, 5.722, 21.724], [-0.522, 0.478, 22.016], [5.032, 0.503, 19.796], [7.621, 0.548, 19.76], [2.378, 0.553, 19.437], [1.308, 9.224, 19.443], [1.41, 2.336, 19.554], [8.546, 7.473, 23.536], [7.774, 5.538, 17.6], [-0.519, 7.474, 22.012], [4.732, 7.472, 22.017], [2.145, 5.722, 23.112], [2.144, 2.224, 23.115], [3.294, 7.472, 23.54], [6.489, 5.564, 19.486], [2.146, 9.221, 23.114], [6.138, 2.223, 21.534], [6.101, 0.473, 23.487], [3.814, 7.36, 18.207], [7.294, 6.057, 10.641], [-0.216, 5.877, 17.928], [2.678, 5.679, 18.032], [4.287, 2.187, 14.711], [0.237, 2.068, 17.971], [0.704, 9.955, 16.232], [6.233, 6.02, 16.228], [8.572, 1.325, 14.737], [-0.304, 3.706, 16.208], [6.892, 6.535, 13.23], [0.99, 8.876, 14.925], [5.932, 9.119, 15.82], [4.769, 7.424, 16.313], [1.69, 2.02, 14.351], [5.531, 4.467, 15.382], [5.923, 2.533, 15.717], [5.036, 7.494, 19.82], [9.719, 0.428, 16.034], [3.662, 4.247, 18.601], [1.444, 2.791, 16.28], [2.58, 3.717, 13.613], [5.469, 9.43, 17.855], [6.497, 2.362, 12.686]]}, "run_times": ["melt and quench of 2 cells with the learned potential PET-MAD, 64 runs (167 atoms): 3,048 to 6,376 s each on 4 vCPUs (AMD EPYC, Intel Xeon).", "r²SCAN relaxation, 128 runs (167 atoms): 121 to 1,069 s each on 16 vCPUs (AMD EPYC, Intel Xeon).", "HSE06 single point, 2 runs (167 atoms): 649 to 962 s each on 16 vCPUs (Intel Xeon)."]}